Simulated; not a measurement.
{"formula": "Ca3Ni2O6", "space_group": "I4/mmm", "property": "magnetic ground state among collinear orders", "method": {"name": "r²SCAN+U (U = 2.4 eV on Ni)", "program": "dft", "known_error": "On oxides and halides with a U in our tests, it told rightly whether a magnet has a net moment or is an antiferromagnet in 158 of 184, missed measured ordered moments by 0.3 μB on average, and gave an order to 10 of 11 that really have none. Its competing phases and elements may have used one too. Put on one zero, their energies agreed within 0.13 meV per atom in nine of ten, but about one magnetic run in fifty ended in another state."}, "notes": ["The moments are spins alone, and a site's is that within a sphere whose radius is about 0.4 of its atom's shortest bond.", "A label such as O1 counts that element's sites, in the structure's order."], "caution": "Some of these results are doubtful; see the notes after them.", "values": {"magnetic_order": "antiferromagnetic", "kind_of_order_is_decided_in_this_method": true, "net_moment_μB_per_formula_unit": 0.0, "site_moments_μB": {"Ni": [1.02, -1.02], "O1": [0.04, -0.04], "O2": [0.08, -0.08]}, "list_of_orders": [{"order": "the ground state's order (spins opposed in none of the Ni–Ni pairs at 3.70 Å, all at 3.74 Å and none at 6.28 Å)", "energy_meV_per_magnetic_atom": -5.2}, {"order": "parallel spins", "energy_meV_per_magnetic_atom": 0}, {"order": "spins opposed in none of the Ni–Ni pairs at 3.70 Å, all at 3.74 Å and all at 6.28 Å", "energy_meV_per_magnetic_atom": 10.9}, {"order": "spins opposed in none of the Ni–Ni pairs at 3.70 Å, none at 3.74 Å and all at 6.28 Å", "energy_meV_per_magnetic_atom": 14.8}, {"order": "spins opposed in all of the Ni–Ni pairs at 3.70 Å, all at 3.74 Å and half at 6.28 Å", "energy_meV_per_magnetic_atom": 88}]}, "structure": {"cell": {"a": 3.702, "c": 18.864}, "sites": [["Ca", "2a", 0, 0, 0], ["Ca", "4e", 0, 0, 0.1817], ["Ni", "4e", 0, 0, 0.4014], ["O", "4e", 0, 0, 0.3008], ["O", "8g", 0, 0.5, 0.0826]], "relaxed_in": "r²SCAN+U (U = 2.4 eV on Ni)", "starting_structure": "a guess, made by putting other elements into a known structure and scaling its cell"}, "ground_state": {"method": "r²SCAN+U", "program": "dft", "energy_above_hull_meV_per_atom": 98}, "notes_on_the_results": {"notes": ["By their coarse meshes of k-points, the list's energies can be several meV off.", "The crystal lies 98 meV per atom above another structure of this formula, one built by analogy in space group R-3c.", "Spins are parallel out to 3.70 Å, and opposed in all of the Ni–Ni pairs at 3.72 Å and in half at 5.24 Å. The spins form (001) layers 3.7 to 5.7 Å apart, two up and two down. The pairs that O bridges at over 140° are Ni–O–Ni at 3.70 Å (162°), all parallel.", "This is the lowest state found from ten collinear starts. The list's distances and energies, per Ni, are from rougher runs with fewer k-points, on the structure relaxed from parallel spins. With the two compared states relaxed and with the full k-points, this state lies 5.4 meV per Ni below parallel spins. The list leaves out further states, from +36 up.", "The Ni ions lie on a symmetry axis and, by a rough count from the net moment, may have their d level partly filled, and no run started from a Jahn–Teller distortion that alternates from ion to ion. So r²SCAN+U could have missed a gap that needs such a distortion, or an order of the orbitals or charges.", "The electrons with a U may settle in several states, and this is the lowest that a search found in this cell.", "The crystal comes out as a metal with its U, which suits insulators: a U favours moments, and an order of charges or orbitals that would open a gap can be missed."]}}